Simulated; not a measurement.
{"subject": "A step of wet etching: the Si–Si bond of Si(OH)₃–SiH₂CH₃, attacked in water by HF₂⁻, with 3 further water molecules", "context": "The cluster is a free molecule that stands for one site of carbon-doped silicon, with no lattice to hold it. The etchant is met in buffered and dilute HF. Clusters and etchants are crossed systematically, so this needn't be a workable etch, and one step's rate isn't a film's etch rate.", "cluster_smiles": "C[SiH2:2][Si:1](O)(O)O", "etchant_smiles": "[F-:3].F", "numbered_atoms": "1 is the centre, 2 leaves it, and 3 or an atom like it attacks. Protons on N, O, S and halogens are free to move, so the names are of the starting forms.", "total_charge": -1, "method": {"search": "A learned potential (OrbMol-v2), with a correction for the solvent that we fitted to DFT, searched at random for the complexes, intermediates and saddles, with protons passing directly or by way of the other molecules. It kept only paths on which the named etchant breaks the named bond, though a water may bind the centre too, and which leave the cluster's other bonds whole. So an attack by another of the molecules, on another bond or on a capping group may be faster. Most of that search ran on a quicker network that we taught to copy the potential, which then refined the lowest. All structures are closed shells, so no path by way of radicals, or of the solid's own electrons and holes, was searched.", "structures_and_vibrations": "B3LYP-D4 in PySCF, in a C-PCM continuum of water with SMD's radii (but at least 2 Å for metals), then converged the lowest candidates, followed each saddle downhill to both its ends by relaxations in short steps, and gave the vibrations, by differences of its forces. Its basis is def2-SVP on H to F, and def2-TZVP on heavier atoms without the main groups' f functions, with diffuse functions on N, chalcogens and halogens. Every structure, vibration and energy here is from DFT or beyond. ", "energies": "Final energies are single points by PySCF, in the def2-TZVPD basis with density fitting, in SMD's continuum of water at 25 °C, with SMD18's radii for Br and I and at least 2 Å for each metal. Elements past Kr have def2's scalar-relativistic core potentials, and there is no other relativity, no spin–orbit coupling and no counterpoise correction. The second continuum is C-PCM, with 1.2 times the van der Waals radii (1.32 Å for H, and at least 2.4 Å for metals) and no surface tensions. The values in a vacuum are on the same structures. There most ions with two or more negative charges don't bind their last electrons, which only the basis holds in. CCSD(T) is a composite estimate of its basis limit in a vacuum, with ωB97M-V's solvation energy added: Hartree–Fock in quadruple zeta, MP2's correlation extrapolated from triple and quadruple zeta (both by PySCF), and Psi4's DLPNO-CCSD(T) less its local MP2 in triple zeta, with its normal cut-offs, but for a tight one on pairs and looser ones on triples. The bases are jun-cc-pV(n+d)Z for H, B to F and Al to Cl, cc-pwCVnZ for the d block, and aug-cc-pwCVnZ less its highest diffuse shell for the heavier p block, with core potentials from Cu on. The d block's outer cores and the heavier p block's d shells are correlated, and other cores are frozen. On 14 small reactions of ours, the local approximation was 0.014 eV (0.6% of their mean size) from canonical CCSD(T) on average, and at most 0.04 eV (3%), and bound every complex a little too weakly.", "charges_and_bond_orders": "Charges, Wiberg's bond orders (both in intrinsic atomic orbitals) and frontier levels are ωB97M-V's in SMD. Atoms are numbered by their lines in that point's own structure, and angles are in degrees.", "free_energies": "A free energy adds to each method's energy the zero-point and thermal terms of a rigid rotor and harmonic oscillator, with Grimme's free-rotor entropy for soft modes, at 1 mol/L. Each state is the lowest arrangement that was found for it, with no symmetry number or entropy of conformers, so values are for one bond. Changes of conformer and of hydrogen bonds, the moves of protons away from an intermediate's centre or within the reactants' and products' complexes, and a metal's uptake of water are all taken to be fast.", "barriers_and_rates": "The barrier is the largest rise in free energy along the path, from the separate reactants, their complex, or any intermediate that is reached before that rise's top. B3LYP-D4, with estimated thermal terms, judges which minima off the path are so reached. But where such a minimum seemed deep enough to raise the barrier, and its way in lay within about 30 kJ/mol of that top, ωB97M-V at 25 °C settles it for all methods. Every method's barrier is along the path that is lowest by ωB97M-V, which needn't be its own lowest. Rates are Eyring's, with no tunnelling or recrossing. The continuum is that of pure water at 25 °C at every temperature, which is a rough stand-in for a hot or concentrated bath, and its own entropy is counted in the energy. Bringing molecules together costs a gas's entropy here, so a barrier from the separate reactants probably grows too fast with temperature, by roughly 15 kJ/mol in 100 K, and these rates give no reliable activation energy."}, "known_errors": "These calculations missed their check against measurements, in every method. On 31 measured rates of molecules in water, ωB97M-V's barriers are 13 kJ/mol (17%) off on average, which is over a hundredfold in rate. It orders 49 of 53 clearly different pairs of molecules' rates rightly, but its differences are about as far off as the measured ones are large. Against 19 etch rates of Si, Ge and their compounds, each taken as one site's barrier, it's 27 kJ/mol (30%) off, and orders only 16 of 21 clear pairs rightly, so it doesn't predict selectivities. Its 22 activation energies are 30 kJ/mol (51%) too low on average. No molecule tested an oxidation, fluoride's attack on Si, or any bond of Si or Ge but Si–O, and nothing tested HfO₂, ZrO₂, a low-k film or any III–V compound but AlN. For Si–Si and Si–H bonds, ωB97M-V's barriers are 4 kJ/mol (5%) off on average against five etch rates of silicon, in baths with no oxidant. In our own tests, three new searches in place of the one, with an earlier and less thorough way of following them up, moved 102 barriers by 4 kJ/mol (6%) on average, 13 of them by over 10, and by at most 26. Converging and vibrating the structures again in a triple-zeta basis on every atom moved 21 smaller cases' barriers by 1.2 kJ/mol (1.4%) on average, and by at most 4. The forces leave out the grid's response. Adding it, on a finer grid, moved 34 structures' free energies by 0.3 kJ/mol on average (0.4% of a typical barrier), and by at most 3.", "separate_reactants": {"about": "The zero of every level is the cluster alone at 1 mol/L, and the etchant together with its waters at 1 mol/L, each in the continuum. The etchant's waters are arranged as in a further search, for forms with fewer hydrogen bonds, whose softer vibrations lower the free energy. ", "cluster": {"centre": "Si3", "centre's_charge": 1.54, "centre's_neighbours": [{"atoms": "Si3–Si2", "group": "SiH₂(C), which leaves", "length_ang": 2.34, "bond_order": 0.89, "charge": 0.54}, {"atoms": "Si3–O4", "group": "OH", "length_ang": 1.653, "bond_order": 0.73, "charge": -0.92, "hydrogen_bonds_accepted": 0, "angle_from_the_leaving_atom": 113}, {"atoms": "Si3–O5", "group": "OH", "length_ang": 1.651, "bond_order": 0.76, "charge": -0.91, "hydrogen_bonds_accepted": 0, "angle_from_the_leaving_atom": 107}, {"atoms": "Si3–O6", "group": "OH", "length_ang": 1.653, "bond_order": 0.73, "charge": -0.92, "hydrogen_bonds_accepted": 0, "angle_from_the_leaving_atom": 114}], "highest_filled_eV": -9.829, "lowest_empty_eV": 0.743}, "etchant_with_its_waters": {"molecules": "HF₂⁻ + 3 H₂O", "highest_filled_eV": -11.33, "imaginary_modes_counted_as_real_per_cm": ["52i"]}}, "mechanism": "associative: the centre takes a new group, and the bond breaks afterwards", "lowest_path_found": [{"point": "the reactants' complex", "molecules": "Si₂CH₈O₃ + HF₂⁻ + 3 H₂O", "free_energy_at_25_C_kJ_per_mol": {"ωB97M-V": 20.3, "PBE0-D3(BJ)": 15.0, "r²SCAN-D4": 9.2, "LC-ωPBE-D3(BJ)": 25.5, "ωB97M-V in C-PCM": 12.7}, "energy_without_thermal_terms_by_ωB97M-V_kJ_per_mol": -57.7, "centre": "Si3", "centre's_charge": 1.5, "centre's_neighbours": [{"atoms": "Si3–Si2", "group": "SiH₂(C), which leaves", "length_ang": 2.338, "bond_order": 0.91, "charge": 0.56}, {"atoms": "Si3–O4", "group": "OH", "length_ang": 1.655, "bond_order": 0.73, "charge": -0.95, "hydrogen_bonds_accepted": 0, "angle_from_the_leaving_atom": 111}, {"atoms": "Si3–O5", "group": "OH", "length_ang": 1.649, "bond_order": 0.77, "charge": -0.94, "hydrogen_bonds_accepted": 0, "angle_from_the_leaving_atom": 109}, {"atoms": "Si3–O6", "group": "OH", "length_ang": 1.648, "bond_order": 0.77, "charge": -0.94, "hydrogen_bonds_accepted": 0, "angle_from_the_leaving_atom": 108}]}, {"point": "saddle 1", "what": "Between the two ends of its descents, Si3–F7 forms and H20 moves from O11 to F8.", "unstable_mode_per_cm": "150i", "that_mode_mostly_changes": ["Si3–F7"], "free_energy_at_25_C_kJ_per_mol": {"ωB97M-V": 64.8, "PBE0-D3(BJ)": 65.9, "r²SCAN-D4": 54.7, "LC-ωPBE-D3(BJ)": 71.0, "ωB97M-V in C-PCM": 64.0}, "energy_without_thermal_terms_by_ωB97M-V_kJ_per_mol": -13.0, "centre": "Si3", "centre's_charge": 1.51, "centre's_neighbours": [{"atoms": "Si3–Si2", "group": "SiH₂(C), which leaves", "length_ang": 2.328, "bond_order": 0.9, "charge": 0.57}, {"atoms": "Si3–O4", "group": "OH", "length_ang": 1.663, "bond_order": 0.73, "charge": -0.92, "hydrogen_bonds_accepted": 0, "angle_from_the_leaving_atom": 121}, {"atoms": "Si3–O5", "group": "OH", "length_ang": 1.685, "bond_order": 0.7, "charge": -0.93, "hydrogen_bonds_accepted": 0, "angle_from_the_leaving_atom": 103}, {"atoms": "Si3–O6", "group": "OH", "length_ang": 1.692, "bond_order": 0.66, "charge": -0.86, "hydrogen_bonds_accepted": 2, "angle_from_the_leaving_atom": 116}, {"atoms": "Si3–F7", "group": "F", "length_ang": 2.317, "bond_order": 0.16, "charge": -0.69, "hydrogen_bonds_accepted": 1, "angle_from_the_leaving_atom": 76}], "other_changing_bonds": [{"atoms": "F8–H20", "length_ang": 1.157, "bond_order": 0.39}, {"atoms": "O11–H20", "length_ang": 1.192, "bond_order": 0.44}]}, {"point": "intermediate 1", "what": "an adduct", "molecules": "Si₂CH₈O₃F⁻ + HF + 3 H₂O", "free_energy_at_25_C_kJ_per_mol": {"ωB97M-V": 36.4, "PBE0-D3(BJ)": 39.5, "r²SCAN-D4": 28.9, "LC-ωPBE-D3(BJ)": 43.6, "ωB97M-V in C-PCM": 33.7}, "energy_without_thermal_terms_by_ωB97M-V_kJ_per_mol": -43.3, "centre": "Si3", "centre's_charge": 1.52, "centre's_neighbours": [{"atoms": "Si3–Si2", "group": "SiH₂(C), which leaves", "length_ang": 2.347, "bond_order": 0.88, "charge": 0.53}, {"atoms": "Si3–O4", "group": "OH", "length_ang": 1.815, "bond_order": 0.48, "charge": -0.82, "hydrogen_bonds_accepted": 1, "angle_from_the_leaving_atom": 95}, {"atoms": "Si3–O5", "group": "OH", "length_ang": 1.696, "bond_order": 0.67, "charge": -0.88, "hydrogen_bonds_accepted": 1, "angle_from_the_leaving_atom": 120}, {"atoms": "Si3–O6", "group": "OH", "length_ang": 1.679, "bond_order": 0.71, "charge": -0.92, "hydrogen_bonds_accepted": 0, "angle_from_the_leaving_atom": 122}, {"atoms": "Si3–F7", "group": "F", "length_ang": 1.797, "bond_order": 0.42, "charge": -0.64, "hydrogen_bonds_accepted": 1, "angle_from_the_leaving_atom": 88}]}, {"point": "saddle 2", "what": "Between the two ends of its descents, Si3–Si2 breaks and H18 moves from O5 to Si2.", "unstable_mode_per_cm": "108i", "that_mode_mostly_changes": ["Si2–Si3", "Si2–H18"], "free_energy_at_25_C_kJ_per_mol": {"ωB97M-V": 94.5, "PBE0-D3(BJ)": 94.9, "r²SCAN-D4": 88.3, "LC-ωPBE-D3(BJ)": 119.4, "ωB97M-V in C-PCM": 88.2}, "energy_without_thermal_terms_by_ωB97M-V_kJ_per_mol": 16.6, "centre": "Si3", "centre's_charge": 1.95, "centre's_neighbours": [{"atoms": "Si3–Si2", "group": "SiH₂(C), which leaves", "length_ang": 3.367, "bond_order": 0.15, "charge": -0.04}, {"atoms": "Si3–O4", "group": "OH", "length_ang": 1.634, "bond_order": 0.76, "charge": -0.91, "hydrogen_bonds_accepted": 0, "angle_from_the_leaving_atom": 82}, {"atoms": "Si3–O5", "group": "OH", "length_ang": 1.642, "bond_order": 0.73, "charge": -0.89, "hydrogen_bonds_accepted": 1, "angle_from_the_leaving_atom": 75}, {"atoms": "Si3–O6", "group": "OH", "length_ang": 1.645, "bond_order": 0.72, "charge": -0.87, "hydrogen_bonds_accepted": 1, "angle_from_the_leaving_atom": 79}, {"atoms": "Si3–F7", "group": "F", "length_ang": 1.614, "bond_order": 0.61, "charge": -0.6, "hydrogen_bonds_accepted": 0, "angle_from_the_leaving_atom": 176}], "other_changing_bonds": [{"atoms": "Si2–H18", "length_ang": 2.539, "bond_order": 0.08}]}, {"point": "the products' complex", "molecules": "SiH₃O₃F + SiCH₆ + F⁻ + 3 H₂O", "free_energy_at_25_C_kJ_per_mol": {"ωB97M-V": -101.8, "PBE0-D3(BJ)": -85.9, "r²SCAN-D4": -106.0, "LC-ωPBE-D3(BJ)": -83.6, "ωB97M-V in C-PCM": -103.6}, "energy_without_thermal_terms_by_ωB97M-V_kJ_per_mol": -179.1, "centre": "Si3", "centre's_charge": 1.99, "centre's_neighbours": [{"atoms": "Si3–Si2", "group": "SiH₃(C), which leaves", "length_ang": 4.55, "bond_order": 0, "charge": 0.81}, {"atoms": "Si3–O4", "group": "OH", "length_ang": 1.634, "bond_order": 0.75, "charge": -0.92, "hydrogen_bonds_accepted": 0}, {"atoms": "Si3–O5", "group": "OH", "length_ang": 1.61, "bond_order": 0.81, "charge": -0.97, "hydrogen_bonds_accepted": 0}, {"atoms": "Si3–O6", "group": "OH", "length_ang": 1.616, "bond_order": 0.8, "charge": -0.95, "hydrogen_bonds_accepted": 0}, {"atoms": "Si3–F7", "group": "F", "length_ang": 1.619, "bond_order": 0.6, "charge": -0.6, "hydrogen_bonds_accepted": 0}]}], "barrier": {"at_25_C_kJ_per_mol": {"ωB97M-V": 94.5, "PBE0-D3(BJ)": 94.9, "r²SCAN-D4": 88.3, "LC-ωPBE-D3(BJ)": 119.4, "ωB97M-V in C-PCM": 88.2}, "range_over_the_methods_kJ_per_mol": 31.2, "that_range_as_percent_of_ωB97M-V's_barrier": 33, "by_ωB97M-V_it_runs": "from the separate reactants to saddle 2", "its_parts_by_ωB97M-V_kJ_per_mol": {"energy_in_a_vacuum": -87.5, "the_continuum": 104.1, "zero_point_energy": 13.5, "thermal_enthalpy": -7.7, "minus_T_times_entropy": 72.1}, "the_same_rise_by_the_structures'_B3LYP-D4_kJ_per_mol": 120.9}, "rates": [{"celsius": 25, "barrier_by_ωB97M-V_kJ_per_mol": 94.5, "log10_of_the_rate_per_second_with_1_mol_per_L_of_etchant": {"ωB97M-V": -3.8, "PBE0-D3(BJ)": -3.8, "r²SCAN-D4": -2.7, "LC-ωPBE-D3(BJ)": -8.1, "ωB97M-V in C-PCM": -2.7}, "log10_of_the_dilute_rate_constant_from_the_separate_reactants_by_ωB97M-V_L_per_mol_s": -3.8}, {"celsius": 80, "barrier_by_ωB97M-V_kJ_per_mol": 107.3, "log10_of_the_rate_per_second_with_1_mol_per_L_of_etchant": {"ωB97M-V": -3.0, "PBE0-D3(BJ)": -3.1, "r²SCAN-D4": -2.1, "LC-ωPBE-D3(BJ)": -6.7, "ωB97M-V in C-PCM": -2.1}}], "another_path": {"mechanism": "associative: the centre takes a new group, and the bond breaks afterwards", "points": ["the reactants' complex", "saddle 1", "intermediate 1", {"point": "saddle 3", "what": "Between the two ends of its descents, Si3–Si2 breaks.", "unstable_mode_per_cm": "125i", "that_mode_mostly_changes": ["Si2–Si3"], "free_energy_at_25_C_kJ_per_mol": {"ωB97M-V": 95.4, "PBE0-D3(BJ)": 95.1, "r²SCAN-D4": 88.4, "LC-ωPBE-D3(BJ)": 117.4, "ωB97M-V in C-PCM": 89.9}, "energy_without_thermal_terms_by_ωB97M-V_kJ_per_mol": 16.9, "centre": "Si3", "centre's_charge": 1.9, "centre's_neighbours": [{"atoms": "Si3–Si2", "group": "SiH₂(C), which leaves", "length_ang": 3.179, "bond_order": 0.24, "charge": 0.03}, {"atoms": "Si3–O4", "group": "OH", "length_ang": 1.639, "bond_order": 0.76, "charge": -0.9, "hydrogen_bonds_accepted": 0, "angle_from_the_leaving_atom": 78}, {"atoms": "Si3–O5", "group": "OH", "length_ang": 1.651, "bond_order": 0.72, "charge": -0.89, "hydrogen_bonds_accepted": 1, "angle_from_the_leaving_atom": 85}, {"atoms": "Si3–O6", "group": "OH", "length_ang": 1.652, "bond_order": 0.71, "charge": -0.88, "hydrogen_bonds_accepted": 1, "angle_from_the_leaving_atom": 84}, {"atoms": "Si3–F7", "group": "F", "length_ang": 1.63, "bond_order": 0.58, "charge": -0.61, "hydrogen_bonds_accepted": 0, "angle_from_the_leaving_atom": 176}]}, {"point": "intermediate 2", "what": "an intermediate with the bond broken and a new group on the centre", "molecules": "SiH₃O₃F + SiCH₅⁻ + F⁻ + H₃O⁺ + 2 H₂O", "free_energy_at_25_C_kJ_per_mol": {"ωB97M-V": 73.7, "PBE0-D3(BJ)": 66.2, "r²SCAN-D4": 54.0, "LC-ωPBE-D3(BJ)": 92.2, "ωB97M-V in C-PCM": 69.6}, "energy_without_thermal_terms_by_ωB97M-V_kJ_per_mol": 3.3, "centre": "Si3", "centre's_charge": 1.99, "centre's_neighbours": [{"atoms": "Si3–Si2", "group": "SiH₂(C), which leaves", "length_ang": 4.175, "bond_order": 0, "charge": 0.04}, {"atoms": "Si3–O4", "group": "OH", "length_ang": 1.609, "bond_order": 0.81, "charge": -0.95, "hydrogen_bonds_accepted": 0, "angle_from_the_leaving_atom": 143}, {"atoms": "Si3–O5", "group": "OH", "length_ang": 1.645, "bond_order": 0.71, "charge": -0.88, "hydrogen_bonds_accepted": 1, "angle_from_the_leaving_atom": 71}, {"atoms": "Si3–O6", "group": "OH", "length_ang": 1.613, "bond_order": 0.81, "charge": -0.94, "hydrogen_bonds_accepted": 0, "angle_from_the_leaving_atom": 44}, {"atoms": "Si3–F7", "group": "F", "length_ang": 1.616, "bond_order": 0.61, "charge": -0.59, "hydrogen_bonds_accepted": 0, "angle_from_the_leaving_atom": 110}], "imaginary_modes_counted_as_real_per_cm": ["11i"]}, {"point": "saddle 4", "what": "Between the two ends of its descents, H18 moves from O5 to Si2.", "unstable_mode_per_cm": "652i", "that_mode_mostly_changes": ["Si2–H18", "O5–H18"], "free_energy_at_25_C_kJ_per_mol": {"ωB97M-V": 69.0, "PBE0-D3(BJ)": 65.3, "r²SCAN-D4": 53.4, "LC-ωPBE-D3(BJ)": 91.1, "ωB97M-V in C-PCM": 64.3}, "energy_without_thermal_terms_by_ωB97M-V_kJ_per_mol": 8.1, "note": "By ωB97M-V, with the thermal terms, it lies under a neighbouring minimum, and so is no barrier from that side.", "centre": "Si3", "centre's_charge": 1.96, "centre's_neighbours": [{"atoms": "Si3–Si2", "group": "SiH₂(C), which leaves", "length_ang": 3.986, "bond_order": 0, "charge": 0.17}, {"atoms": "Si3–O4", "group": "OH", "length_ang": 1.644, "bond_order": 0.71, "charge": -0.91, "hydrogen_bonds_accepted": 1, "angle_from_the_leaving_atom": 75}, {"atoms": "Si3–O5", "group": "OH", "length_ang": 1.601, "bond_order": 0.87, "charge": -1.01, "hydrogen_bonds_accepted": 0, "angle_from_the_leaving_atom": 46}, {"atoms": "Si3–O6", "group": "OH", "length_ang": 1.623, "bond_order": 0.78, "charge": -0.95, "hydrogen_bonds_accepted": 0, "angle_from_the_leaving_atom": 106}, {"atoms": "Si3–F7", "group": "F", "length_ang": 1.627, "bond_order": 0.6, "charge": -0.6, "hydrogen_bonds_accepted": 0, "angle_from_the_leaving_atom": 144}], "other_changing_bonds": [{"atoms": "Si2–H18", "length_ang": 1.957, "bond_order": 0.43}, {"atoms": "O5–H18", "length_ang": 1.145, "bond_order": 0.48}]}, "the products' complex"], "barrier_at_25_C_kJ_per_mol": {"ωB97M-V": 95.4, "PBE0-D3(BJ)": 95.1, "r²SCAN-D4": 88.4, "LC-ωPBE-D3(BJ)": 117.4, "ωB97M-V in C-PCM": 89.9}}, "net_reaction": {"about": "That bond's reaction with the neutral reagent, between separate molecules in the continuum with no explicit water, each at 1 mol/L but for water, which is pure. Against eight measured equilibria, ωB97M-V's net reactions are 28 kJ/mol (109%) too favourable for the four in which HF replaces a borate's OH, and 6 (47%) off on average for the rest. Against the NBS tables (Wagman et al., J. Phys. Chem. Ref. Data 11, Suppl. 2, 1982), ωB97M-V in SMD hydrates a lone HF 14 kJ/mol (43%) too weakly, and a water 4 kJ/mol (16%) too strongly, which by itself makes the side with HF too high.", "smiles": "C[SiH2][Si](O)(O)O + F >> C[SiH3] + O[Si](O)(O)F", "free_energy_at_25_C_kJ_per_mol": {"ωB97M-V": -167.3, "PBE0-D3(BJ)": -146.3, "r²SCAN-D4": -164.8, "LC-ωPBE-D3(BJ)": -151.9, "CCSD(T)": -164.8, "ωB97M-V in C-PCM": -169.3}, "energy_without_thermal_terms_by_ωB97M-V_kJ_per_mol": -157.2}, "other_saddles_or_held_points": {"about": "These are the structures' own B3LYP-D4 energies, with no thermal terms, above the reactants' complex. None is on the paths above.", "list": [{"between": ["the reactants' complex", "an adduct"], "is_a_saddle": true, "energy_kJ_per_mol": 61.5, "changing_bonds_ang": ["Si–F 2.37", "O–H 1.43", "F–H 1.01"]}, {"between": ["the products' complex", "an adduct"], "is_a_saddle": true, "energy_kJ_per_mol": 127.9, "changing_bonds_ang": ["Si–Si 3.11", "Si–H 2.52", "O–H 1.39", "F–H 1.02"]}]}, "starts_in_the_search": 7650, "series": ["Si(OH)₃ bound to a substituted Si, in which what changes is the group that leaves", "Si(OH)₃–SiH₂CH₃ with each etchant"], "structures_ang": {"the separate cluster": ["C 0.314 -1.525 1.645", "Si -0.844 -0.258 0.890", "Si 0.134 0.733 -0.991", "O 1.573 1.481 -0.668", "O -0.979 1.790 -1.598", "O 0.635 -0.350 -2.135", "H 0.540 -2.321 0.917", "H 1.263 -1.050 1.941", "H -0.136 -1.988 2.538", "H -2.131 -0.890 0.486", "H -1.168 0.814 1.872", "H 1.580 2.187 -0.004", "H -0.757 2.326 -2.376", "H -0.025 -0.948 -2.517"], "the reactants' complex": ["C 2.400 2.018 -2.820", "Si 1.580 2.717 -1.282", "Si 0.297 1.083 -0.209", "O 1.228 -0.199 0.269", "O -0.361 1.741 1.152", "O -0.858 0.561 -1.263", "F -0.964 -3.250 0.196", "F 0.910 -2.570 -0.946", "O -2.619 -1.133 -0.108", "O -1.960 -0.069 2.417", "O -0.544 -2.360 2.694", "H 1.640 1.661 -3.532", "H 3.018 2.778 -3.323", "H 3.047 1.165 -2.555", "H 0.721 3.883 -1.639", "H 2.614 3.222 -0.333", "H 1.164 -1.042 -0.235", "H -0.937 1.147 1.698", "H -1.541 -0.074 -0.909", "H 0.030 -2.910 -0.424", "H -2.594 -0.742 0.792", "H -2.084 -1.955 -0.022", "H -2.492 0.127 3.203", "H -1.434 -0.885 2.630", "H 0.405 -2.174 2.760", "H -0.666 -2.738 1.789"], "saddle 1": ["C 2.381 1.391 0.533", "Si 1.449 0.846 2.069", "Si -0.177 -0.769 1.662", "O -1.725 -0.581 2.241", "O 0.339 -2.065 2.605", "O -0.169 -1.436 0.107", "F -0.920 1.098 0.507", "F -2.604 0.795 -2.889", "O 1.125 -0.496 -2.162", "O -2.608 -1.495 -1.391", "O -0.616 1.542 -1.888", "H 3.151 2.134 0.794", "H 1.697 1.837 -0.202", "H 2.881 0.530 0.062", "H 0.819 2.015 2.744", "H 2.446 0.309 3.048", "H -2.154 0.161 1.783", "H -0.281 -2.801 2.727", "H 0.079 -2.375 0.106", "H -1.624 1.184 -2.412", "H 0.872 -1.105 -2.872", "H 0.725 -0.877 -1.345", "H -2.640 -0.684 -1.944", "H -1.777 -1.417 -0.880", "H -0.746 1.389 -0.870", "H 0.076 0.870 -2.132"], "intermediate 1": ["C 3.283 -2.095 0.891", "Si 1.773 -2.299 -0.212", "Si 0.219 -0.543 -0.096", "O 1.051 0.329 1.261", "O 0.415 0.813 -1.095", "O -1.136 -0.604 0.893", "F -0.700 -1.358 -1.407", "F 0.042 2.128 2.428", "O -2.968 -0.040 -2.348", "O -3.379 1.990 -0.461", "O -0.878 3.026 -0.028", "H 3.987 -2.935 0.771", "H 3.816 -1.162 0.646", "H 2.982 -2.045 1.950", "H 1.078 -3.574 0.140", "H 2.222 -2.466 -1.627", "H 1.970 0.574 1.075", "H -0.377 2.309 -0.482", "H -1.894 -1.035 0.475", "H 0.498 1.308 1.907", "H -2.179 -0.529 -2.041", "H 0.082 0.677 -1.995", "H -3.669 1.591 0.373", "H -3.101 0.664 -1.674", "H -0.644 2.891 0.913", "H -2.494 2.387 -0.257"], "saddle 2": ["C 2.319 -0.483 -1.744", "Si 1.171 -2.007 -1.418", "Si -1.780 -0.469 -0.905", "O -2.213 -1.402 -2.174", "O -1.464 -1.251 0.505", "O -0.826 0.822 -1.265", "F -3.160 0.290 -0.554", "F -1.943 2.595 2.330", "O -1.025 -0.004 2.980", "O 1.441 0.837 2.047", "O -0.137 2.612 0.742", "H 3.360 -0.744 -2.000", "H 2.350 0.166 -0.851", "H 1.928 0.130 -2.576", "H 2.027 -2.818 -0.449", "H 1.428 -2.853 -2.661", "H -1.493 -2.004 -2.440", "H -0.646 -1.781 0.341", "H 0.062 0.612 -1.600", "H -1.181 2.629 1.631", "H -1.453 0.870 2.897", "H -1.269 -0.467 2.149", "H 1.763 0.172 1.419", "H 0.630 0.438 2.451", "H -0.435 2.078 -0.031", "H 0.545 2.031 1.177"], "the products' complex": ["C 1.129 -1.589 -0.083", "Si 2.548 -0.810 -1.014", "Si -1.832 -0.141 -2.053", "O -1.232 -1.343 -2.983", "O -2.436 -0.698 -0.669", "O -0.773 1.070 -1.889", "F -3.051 0.383 -2.980", "F -2.351 0.607 1.449", "O -0.371 -0.190 2.941", "O 1.435 1.636 1.979", "O -0.736 2.380 0.387", "H 1.481 -2.013 0.871", "H 0.671 -2.401 -0.672", "H 0.355 -0.841 0.142", "H 3.651 -1.785 -1.225", "H 3.107 0.341 -0.251", "H -0.502 -1.876 -2.635", "H -2.410 -0.161 0.201", "H 2.122 -0.308 -2.346", "H -1.392 1.798 0.854", "H -1.169 0.087 2.409", "H -0.617 -0.043 3.867", "H 2.126 1.165 1.489", "H 0.867 0.929 2.375", "H -0.725 1.596 -1.031", "H 0.107 2.207 0.866"], "saddle 3": ["C 2.438 -0.322 -2.041", "Si 1.158 -1.557 -1.315", "Si -1.812 -0.732 -0.536", "O -2.036 -1.574 -1.924", "O -1.519 -1.568 0.857", "O -1.230 0.811 -0.653", "F -3.366 -0.343 -0.236", "F 1.737 2.551 0.698", "O -0.987 0.326 2.978", "O 1.352 0.312 1.587", "O -1.909 2.494 1.492", "H 3.155 -0.781 -2.742", "H 3.016 0.146 -1.225", "H 1.917 0.492 -2.574", "H 2.027 -2.696 -0.808", "H 0.626 -2.245 -2.573", "H -1.223 -1.927 -2.329", "H -0.618 -1.937 0.864", "H -0.269 0.864 -0.779", "H 1.565 1.629 1.062", "H -1.363 1.143 2.572", "H -1.348 -0.395 2.425", "H 1.107 -0.272 0.831", "H 0.538 0.326 2.161", "H -1.288 3.237 1.542", "H -1.669 2.019 0.666"], "intermediate 2": ["C 1.174 -2.833 -0.741", "Si 1.958 -1.188 -1.375", "Si -2.033 -0.133 -0.749", "O -2.973 1.012 -0.120", "O -1.537 -1.142 0.452", "O -0.814 0.437 -1.639", "F -3.003 -1.007 -1.701", "F -1.884 3.105 0.809", "O -0.202 -0.026 2.610", "O 0.210 2.368 1.618", "O 1.847 2.043 -0.395", "H 1.807 -3.724 -0.885", "H 0.216 -3.026 -1.257", "H 0.960 -2.757 0.341", "H 2.454 -1.590 -2.759", "H 3.303 -1.194 -0.659", "H -2.560 1.856 0.242", "H -1.008 -1.922 0.216", "H 0.139 0.061 -1.514", "H -0.777 2.730 1.233", "H -0.780 -0.009 3.389", "H -0.724 -0.480 1.909", "H 0.064 1.455 2.027", "H 0.839 2.242 0.833", "H 1.579 2.611 -1.135", "H 1.743 1.110 -0.747"], "saddle 4": ["C -3.566 0.727 -2.163", "Si -2.133 0.180 -1.012", "Si 0.445 1.026 1.908", "O 0.750 -0.537 1.502", "O -1.042 1.510 1.564", "O 1.591 1.959 1.238", "F 0.626 1.122 3.522", "F 3.487 -0.137 -1.651", "O 4.065 1.072 0.745", "O -1.325 -2.218 1.602", "O 1.374 -1.121 -1.066", "H -3.356 1.727 -2.581", "H -3.746 0.040 -3.007", "H -4.504 0.809 -1.587", "H -1.005 -0.097 -2.010", "H -2.491 -1.283 -0.732", "H 0.006 -1.193 1.611", "H -1.495 1.088 0.601", "H 2.517 1.614 1.111", "H 2.567 -0.544 -1.426", "H 4.364 0.388 1.364", "H 3.960 0.610 -0.114", "H -1.816 -1.942 0.803", "H -1.078 -3.141 1.434", "H 0.610 -0.745 -1.547", "H 1.195 -0.916 -0.110"]}, "run_times": ["search by a learned potential (OrbMol-v2) plus a model of solvation (26 atoms): 716 s on 32 vCPUs (Intel Xeon).", "convergence of saddles, with the descents to their ends, by B3LYP-D4 in C-PCM water, in PySCF, 6 runs (26 atoms): 463 to 1,589 s each on 8 vCPUs (AMD EPYC, Intel Xeon).", "relaxation of the lowest candidates by B3LYP-D4 in C-PCM water, in PySCF, 4 runs (26 atoms): 335 to 407 s each on 8 vCPUs (AMD EPYC).", "vibrations by B3LYP-D4 in C-PCM water, in PySCF, 8 runs (26 atoms): 663 to 888 s each on 16 vCPUs (AMD EPYC, Intel Xeon).", "def2-TZVPD single points in PySCF, in four functionals in SMD water, and in ωB97M-V also in C-PCM and a vacuum, 15 runs (2 to 26 atoms): 11 to 1,453 s each on 4 vCPUs (AMD EPYC, Intel Xeon).", "search by a learned potential (OrbMol-v2) plus a model of solvation, 2 runs (12 to 14 atoms): 65 to 333 s each on 16 vCPUs (AMD EPYC).", "relaxation of the lowest candidates by B3LYP-D4 in C-PCM water, in PySCF, 5 runs (2 to 14 atoms): 12 to 173 s each on 4 vCPUs (AMD EPYC, Intel Xeon).", "vibrations by B3LYP-D4 in C-PCM water, in PySCF, 5 runs (2 to 14 atoms): 7 to 298 s each on 4 vCPUs (AMD EPYC, Intel Xeon).", "search by a learned potential (OrbMol-v2) plus a model of solvation, 3 runs (2 to 8 atoms): 11 to 142 s each on 4 vCPUs (AMD EPYC, Intel Xeon)."]}